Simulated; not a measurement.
{"material": "HfO2 with Cr on 6.25% of the cation sites and compensating vacancies on 1.56% of the O sites, stress-free", "series": ["HfO2 with 2 X on cation sites and 1 anion vacancy, in a cell of 32 formula units, stress-free: the element X changes", "Fluorite oxides with 2 Cr on cation sites and 1 anion vacancy, in a cell of 32 formula units, stress-free: the host changes", "HfO2 with 2n Cr on cation sites and n anion vacancies, in a cell of 32 formula units, stress-free: the number n changes"], "method": "Plane-wave PAW DFT in our DFT code, with static nuclei, in a neutral periodic cell of 32 formula units, Hf30Cr2O63. Structures were searched with the learned potential PET-MAD, which also proposed the steps, and relaxed on r²SCAN+rVV10's forces at the k-point (¼, ¼, ¼). Values in r²SCAN, PBEsol and LDA are each relaxed again in that functional, on its own lattice, and HSE06's are single points on the r²SCAN+rVV10 structures. Energies, gaps and charges are taken on four k-points that include Γ, after a search for lower electronic states, which also tries spin in the main method, and in the others if the gap is narrow. A gap is between the last filled and the first empty level there, a defect's included. The smooth cutoff is centred at 570 eV, or 510 eV in HSE06. The cell's edges are free and its angles held, but for the monoclinic phase's own. The polar phase's long axis is a, its polar and spacer layers alternate along b, and its polar axis is c. Space groups are those of the pure oxides. Each phase was tested for a plateau by relaxing its atoms further, towards 0.001 eV/Å, and then its cell if they moved, and any fall of over 0.5 meV per formula unit was kept. The cations are in one fixed quasi-random arrangement. The moments of Cr start high and parallel, and there is no Hubbard U. The search for lower states seldom changes that order, though opposed moments can lie lower, and by unlike amounts in different structures. Coordinations are Hoppe's effective ones, with their weighted bond lengths. PET-MAD tried each compensating vacancy or guest anion on each site in turn, separately in each stress-free phase. The search for the tetragonal phase leans against forms in which Hf and Zr lose their eighth bond, and of two searches for a sevenfold phase, one that keeps it whole is preferred to one that half collapses. Two cells' levels are lined up by the mean electrostatic potential at their O atoms. There is no vibrational, surface or interface energy.", "known_errors": ["The checks against measurements give mean differences, for r²SCAN+rVV10 unless another method is named. Our marks were set beforehand. A value's is in brackets, and changes between compositions or stresses have to be within 50% of their size, with 80% going the right way.", "The polar phase's lattice constants, against measured ones of HfO2 with Ce, Y or Zr and of ZrO2: 0.6% off on 16 values (mark 1%). This met our marks.", "The HSE06 gap, against a film of Hf0.5Zr0.5O2: 6% too high on 1 value (mark 10%). This met our marks.", "The tetragonal phase's energy over the monoclinic's at 0 K, against the heats of that change in hot HfO2 and ZrO2: 28% too high on 2 values (mark 30%); the change is 98% off. This missed our marks.", "Whether the dopants with which one lab found a high remanent polarisation (Y, La, Sr, Ba, Nd, Sm and Er) favour polar over monoclinic HfO2, at 6.25%, more than those with a low one (Al, Ga, In, Mg, Co and Ni): 42 of 42 pairs go the right way. This met our marks. The order within either group wasn't tested.", "Which way HfO2's phases move with more Y, Sr, Ba, Mg or Ce, against experiment: 5 of 6 go the right way. This met our marks. The wrong one is Mg's.", "Other dopants weren't checked, nor the effects of vacancies or strain.", "VASP's r²SCAN+rVV10 differs by 6% on 23 energies (of 36 meV per formula unit on average).", "In undoped crystals, on 33 energies (of 47 meV per formula unit on average), the differences from the RPA are 6% for r²SCAN+rVV10, 33% for r²SCAN, 13% for PBEsol, 35% for LDA and 50% for HSE06.", "A doped cell's stress-free phases are searched twice, the second time harder. So a lower form may remain.", "Another quasi-random arrangement of the dopants changed 84 energies between phases by 24% on average, and 28 meV per formula unit at most."], "doubts": ["Some of these results are doubtful; see the notes after them."], "energy_over_the_polar_phase_meV_per_formula_unit": {"monoclinic (P2₁/c)": {"r²SCAN+rVV10": -40.4, "r²SCAN": -58.4, "PBEsol": -56.2, "LDA": -45.3, "HSE06": -69.3, "methods_agree_on_the_sign": "yes"}, "antipolar orthorhombic (Pbca)": {"r²SCAN+rVV10": -11.5, "r²SCAN": -7.0, "PBEsol": -7.1, "LDA": -9.4, "HSE06": -4.4, "methods_agree_on_the_sign": "yes"}, "tetragonal (P4₂/nmc)": {"r²SCAN+rVV10": 49.9, "r²SCAN": 43.8, "PBEsol": 41.2, "LDA": 43.4, "HSE06": 36.5, "methods_agree_on_the_sign": "yes"}, "non-polar orthorhombic (Pbcn)": {"r²SCAN+rVV10": 65.6, "r²SCAN": 22.8, "PBEsol": 60.8, "LDA": 115.3, "HSE06": -2.2, "methods_agree_on_the_sign": "no"}}, "lowest_of_these": {"r²SCAN+rVV10": "monoclinic", "r²SCAN": "monoclinic", "PBEsol": "monoclinic", "LDA": "monoclinic", "HSE06": "monoclinic"}, "r²SCAN+rVV10_over_the_polar_phase_in_two_other_quasi_random_arrangements_searched_once_meV_per_formula_unit": [{"monoclinic": -36.3, "antipolar": -34.6, "tetragonal": 54.2, "Pbcn": 55.2}, {"monoclinic": -47.0, "antipolar": -24.1, "tetragonal": 42.8, "Pbcn": 59.0}], "changes": {"from": "HfO2, stress-free", "the monoclinic (P2₁/c) phase's energy over the polar phase's, in meV per formula unit": {"r²SCAN+rVV10": 3.8, "r²SCAN": 3.3, "PBEsol": 4.6, "LDA": 4.3, "HSE06": 0.0, "methods_agree_on_the_sign": "too close to tell"}, "the antipolar orthorhombic (Pbca) phase's energy over the polar phase's, in meV per formula unit": {"r²SCAN+rVV10": 8.3, "r²SCAN": 9.0, "PBEsol": 9.6, "LDA": 9.2, "HSE06": 9.0, "methods_agree_on_the_sign": "yes"}, "the tetragonal (P4₂/nmc) phase's energy over the polar phase's, in meV per formula unit": {"r²SCAN+rVV10": -31.4, "r²SCAN": -38.9, "PBEsol": -34.1, "LDA": -24.9, "HSE06": -40.7, "methods_agree_on_the_sign": "yes"}, "the non-polar orthorhombic (Pbcn) phase's energy over the polar phase's, in meV per formula unit": {"r²SCAN+rVV10": -0.3, "r²SCAN": 2.4, "PBEsol": -1.8, "LDA": -7.7, "HSE06": 1.9, "methods_agree_on_the_sign": "no"}, "the polar phase's gap, in eV": {"r²SCAN+rVV10": -2.26, "r²SCAN": -2.31, "PBEsol": -2.78, "LDA": -2.89, "HSE06": -1.58, "methods_agree_on_the_sign": "yes"}, "the polar phase's last filled and first empty levels, in eV": {"HSE06": [0.46, -1.12]}}, "phases": {"polar orthorhombic (Pca2₁)": {"search": "PET-MAD relaxed 91 starts, of which 91 kept this phase, and r²SCAN+rVV10 refined 14.", "r²SCAN+rVV10": {"a_b_c_A": [5.223, 5.01, 5.028], "volume_per_cation_site_A3": 32.9, "by_element": {"Cr": {"coordination": 5.4, "bond_A": 2.004, "bader_charge_e": 1.87}, "Hf": {"coordination": 6.6, "bond_A": 2.125, "bader_charge_e": 2.73}, "O": {"coordination": 3.4, "bond_A": 2.117, "bader_charge_e": -1.36}}, "mean_anion_shifts_from_fluorite_A": {"tetragonal_along_a": 0.354, "polar_along_c": 0.265, "antipolar_along_c": 0.287}, "moment_muB": 6.0, "rms_shift_from_the_pure_phase_A": 0.11}, "r²SCAN": {"a_b_c_A": [5.24, 5.023, 5.044]}, "PBEsol": {"a_b_c_A": [5.22, 5.009, 5.026]}, "LDA": {"a_b_c_A": [5.171, 4.968, 4.98]}, "gap_eV": {"r²SCAN+rVV10": 2.72, "r²SCAN": 2.67, "PBEsol": 1.6, "LDA": 1.48, "HSE06": 4.56}, "lowest_sites_found": [{"what": "anion vacancy", "bonded_sites": ["Cr", "Hf", "Hf", "Hf"], "nearest_dopant_A": 2.1}]}, "monoclinic (P2₁/c)": {"search": "PET-MAD relaxed 91 starts, of which 91 kept this phase, and r²SCAN+rVV10 refined 10.", "r²SCAN+rVV10": {"a_b_c_A": [5.277, 5.09, 5.149], "angles_deg": [90.0, 90.0, 99.3], "volume_per_cation_site_A3": 34.12, "by_element": {"Cr": {"coordination": 5.3, "bond_A": 1.997, "bader_charge_e": 1.87}, "Hf": {"coordination": 6.6, "bond_A": 2.12, "bader_charge_e": 2.72}, "O": {"coordination": 3.4, "bond_A": 2.115, "bader_charge_e": -1.35}}, "moment_muB": 6.0}, "r²SCAN": {"a_b_c_A": [5.303, 5.11, 5.151], "angles_deg": [90.0, 90.0, 99.4]}, "PBEsol": {"a_b_c_A": [5.28, 5.092, 5.146], "angles_deg": [90.0, 90.0, 99.6]}, "LDA": {"a_b_c_A": [5.225, 5.044, 5.109], "angles_deg": [90.0, 90.0, 99.6]}, "gap_eV": {"r²SCAN+rVV10": 2.22, "r²SCAN": 2.25, "PBEsol": 1.17, "LDA": 0.99, "HSE06": 4.06}, "last_filled_and_first_empty_levels'_shifts_from_the_polar_phase_eV": {"HSE06": [0.15, -0.34]}, "lowest_sites_found": [{"what": "anion vacancy", "bonded_sites": ["Cr", "Hf", "Hf"], "nearest_dopant_A": 2.0}]}, "antipolar orthorhombic (Pbca)": {"search": "PET-MAD relaxed 91 starts, of which 91 kept this phase, and r²SCAN+rVV10 refined 11.", "r²SCAN+rVV10": {"a_b_c_A": [5.197, 4.989, 5.033], "volume_per_cation_site_A3": 32.62, "by_element": {"Cr": {"coordination": 5.8, "bond_A": 2.026, "bader_charge_e": 1.88}, "Hf": {"coordination": 6.7, "bond_A": 2.127, "bader_charge_e": 2.73}, "O": {"coordination": 3.4, "bond_A": 2.12, "bader_charge_e": -1.36}}, "moment_muB": 6.0}, "r²SCAN": {"a_b_c_A": [5.208, 5.004, 5.048]}, "PBEsol": {"a_b_c_A": [5.195, 4.988, 5.031]}, "LDA": {"a_b_c_A": [5.153, 4.945, 4.986]}, "gap_eV": {"r²SCAN+rVV10": 2.83, "r²SCAN": 2.81, "PBEsol": 1.78, "LDA": 1.63, "HSE06": 4.58}, "last_filled_and_first_empty_levels'_shifts_from_the_polar_phase_eV": {"HSE06": [0.25, 0.27]}, "lowest_sites_found": [{"what": "anion vacancy", "bonded_sites": ["Cr", "Hf", "Hf", "Hf"], "nearest_dopant_A": 2.2}]}, "tetragonal (P4₂/nmc)": {"search": "PET-MAD relaxed 107 starts, of which 107 kept this phase, and r²SCAN+rVV10 refined 18.", "r²SCAN+rVV10": {"a_b_c_A": [5.206, 5.064, 5.049], "volume_per_cation_site_A3": 33.28, "by_element": {"Cr": {"coordination": 5.4, "bond_A": 1.966, "bader_charge_e": 1.86}, "Hf": {"coordination": 6.4, "bond_A": 2.12, "bader_charge_e": 2.73}, "O": {"coordination": 3.2, "bond_A": 2.11, "bader_charge_e": -1.36}}, "moment_muB": 6.0, "rms_shift_from_the_pure_phase_A": 0.32, "share_of_Hf_and_Zr_with_eight_bonds_of_those_that_vacancies_allow": 0.42}, "r²SCAN": {"a_b_c_A": [5.233, 5.078, 5.061]}, "PBEsol": {"a_b_c_A": [5.195, 5.066, 5.051]}, "LDA": {"a_b_c_A": [5.13, 5.025, 5.008]}, "gap_eV": {"r²SCAN+rVV10": 2.27, "r²SCAN": 2.32, "PBEsol": 1.21, "LDA": 0.93, "HSE06": 4.18}, "last_filled_and_first_empty_levels'_shifts_from_the_polar_phase_eV": {"HSE06": [0.42, 0.05]}, "lowest_sites_found": [{"what": "anion vacancy", "bonded_sites": ["Cr", "Hf", "Hf", "Hf"], "nearest_dopant_A": 2.1}]}, "non-polar orthorhombic (Pbcn)": {"search": "PET-MAD relaxed 91 starts, of which 91 kept this phase, and r²SCAN+rVV10 refined 7.", "r²SCAN+rVV10": {"a_b_c_A": [5.675, 4.895, 5.192], "volume_per_cation_site_A3": 36.06, "by_element": {"Cr": {"coordination": 5.4, "bond_A": 1.981, "bader_charge_e": 1.88}, "Hf": {"coordination": 5.8, "bond_A": 2.077, "bader_charge_e": 2.73}, "O": {"coordination": 2.9, "bond_A": 2.071, "bader_charge_e": -1.36}}, "moment_muB": 6.0}, "r²SCAN": {"a_b_c_A": [5.711, 4.894, 5.213]}, "PBEsol": {"a_b_c_A": [5.681, 4.895, 5.189]}, "LDA": {"a_b_c_A": [5.578, 4.886, 5.126]}, "gap_eV": {"r²SCAN+rVV10": 2.02, "r²SCAN": 2.1, "PBEsol": 1.1, "LDA": 0.87, "HSE06": 3.86}, "last_filled_and_first_empty_levels'_shifts_from_the_polar_phase_eV": {"HSE06": [0.12, -0.57]}, "lowest_sites_found": [{"what": "anion vacancy", "bonded_sites": ["Cr", "Hf", "Hf"], "nearest_dopant_A": 2.0}]}}, "r²SCAN+rVV10_structure_of_the_polar_phase": {"cell_A": [[10.446, 0.0, 0.0], [0.0, 10.02, 0.0], [0.0, 0.0, 10.056]], "fractional_positions": {"Cr": "0.0126 0.9945 0.0181; 0.2178 0.5009 0.2707", "Hf": "0.0171 0.0048 0.4993; 0.9841 0.2373 0.2437; 0.9730 0.2488 0.7444; 0.0213 0.5105 0.0013; 0.0134 0.5078 0.4986; 0.9867 0.7384 0.2464; 0.9843 0.7439 0.7514; 0.2339 0.0121 0.2452; 0.2403 0.9955 0.7527; 0.2740 0.2628 0.0194; 0.2668 0.2392 0.5053; 0.2333 0.5121 0.7435; 0.2651 0.7435 0.0003; 0.2661 0.7363 0.4887; 0.5130 0.0118 0.0005; 0.5159 0.0071 0.4990; 0.4866 0.2468 0.2549; 0.4810 0.2448 0.7509; 0.5205 0.5149 0.9990; 0.5154 0.5081 0.4955; 0.4853 0.7394 0.2466; 0.4831 0.7405 0.7439; 0.7343 0.0073 0.2451; 0.7347 0.0094 0.7498; 0.7695 0.2375 0.9975; 0.7654 0.2374 0.4937; 0.7368 0.5076 0.2478; 0.7332 0.5122 0.7496; 0.7694 0.7452 0.9994; 0.7663 0.7416 0.4978", "O": "0.1282 0.1431 0.1046; 0.1176 0.1464 0.3764; 0.1344 0.1477 0.6504; 0.0727 0.4070 0.1799; 0.1851 0.4095 0.4372; 0.0642 0.4141 0.6783; 0.1807 0.4029 0.9185; 0.1357 0.6453 0.1231; 0.1164 0.6387 0.3712; 0.1320 0.6483 0.6209; 0.1193 0.6454 0.8733; 0.0661 0.9122 0.1818; 0.1838 0.9094 0.4250; 0.0685 0.9100 0.6774; 0.1722 0.9224 0.9298; 0.3858 0.1137 0.1293; 0.3661 0.1035 0.3771; 0.3848 0.1028 0.6285; 0.3473 0.1219 0.8785; 0.3189 0.3516 0.1924; 0.4357 0.3336 0.4385; 0.3181 0.3430 0.6792; 0.4382 0.3451 0.9339; 0.3956 0.6246 0.1089; 0.3639 0.5994 0.3628; 0.3821 0.6050 0.6170; 0.3663 0.6085 0.8680; 0.3180 0.8478 0.1759; 0.4344 0.8364 0.4281; 0.3171 0.8369 0.6701; 0.4225 0.8552 0.9134; 0.6341 0.1477 0.1241; 0.6180 0.1427 0.3736; 0.6335 0.1465 0.6244; 0.6138 0.1445 0.8741; 0.5676 0.4138 0.1807; 0.6830 0.4081 0.4275; 0.5662 0.4133 0.6817; 0.6897 0.4109 0.9292; 0.6407 0.6443 0.1244; 0.6177 0.6438 0.3728; 0.6322 0.6456 0.6221; 0.6179 0.6502 0.8729; 0.5662 0.9102 0.1741; 0.6842 0.9101 0.4283; 0.5682 0.9099 0.6778; 0.6825 0.9137 0.9316; 0.8820 0.0974 0.1199; 0.8682 0.1026 0.3700; 0.8822 0.1058 0.6193; 0.8762 0.1060 0.8693; 0.8192 0.3361 0.1775; 0.9333 0.3381 0.4264; 0.8159 0.3415 0.6755; 0.9398 0.3364 0.9292; 0.8865 0.6017 0.1248; 0.8670 0.6052 0.3743; 0.8822 0.6061 0.6251; 0.8690 0.6059 0.8753; 0.8167 0.8355 0.1838; 0.9363 0.8377 0.4311; 0.8170 0.8405 0.6809; 0.9348 0.8403 0.9362"}}, "notes_on_the_results": {"doubts": ["The cell that is listed as tetragonal is so only on average. It has distorted with the cell's own period, and only 42% of the Hf and Zr that could have eight bonds keep them. An undistorted tetragonal phase would lie higher."]}, "run_times": ["one phase's search with PET-MAD, and its r²SCAN+rVV10 relaxations in our DFT code, 20 runs (95 atoms): 540 to 6,096 s each on 8 vCPUs (AMD EPYC, Intel Xeon).", "tighter r²SCAN+rVV10 relaxations of the phases in our DFT code, 15 runs (95 atoms): 120 to 810 s each on 8 vCPUs (AMD EPYC, Intel Xeon).", "r²SCAN+rVV10 single points in our DFT code, with a search for lower electronic states and Bader charges (95 atoms): 2,166 s on 8 vCPUs (AMD EPYC).", "the phases, bands and saddle relaxed again in r²SCAN, in our DFT code, with steps from PET-MAD (95 atoms): 36,182 s on 8 vCPUs (AMD EPYC 9755).", "tighter r²SCAN relaxations of the phases in our DFT code (95 atoms): 824 s on 8 vCPUs (AMD EPYC 9755).", "r²SCAN single points in our DFT code, with a search for lower electronic states (95 atoms): 2,826 s on 8 vCPUs (AMD EPYC 9755).", "the phases, bands and saddle relaxed again in PBEsol, in our DFT code, with steps from PET-MAD (95 atoms): 10,012 s on 8 vCPUs (AMD EPYC).", "tighter PBEsol relaxations of the phases in our DFT code (95 atoms): 589 s on 8 vCPUs (Intel Xeon).", "PBEsol single points in our DFT code, with a search for lower electronic states (95 atoms): 1,301 s on 8 vCPUs (AMD EPYC).", "the phases, bands and saddle relaxed again in LDA, in our DFT code, with steps from PET-MAD (95 atoms): 24,639 s on 8 vCPUs (Intel Xeon).", "tighter LDA relaxations of the phases in our DFT code (95 atoms): 733 s on 8 vCPUs (Intel Xeon).", "LDA single points in our DFT code, with a search for lower electronic states (95 atoms): 1,360 s on 8 vCPUs (AMD EPYC 9755).", "HSE06 single points in our DFT code, with a search for lower electronic states (95 atoms): 17,724 s on 16 vCPUs (Intel Xeon).", "r²SCAN+rVV10 single points in our DFT code, with a search for lower electronic states, 2 runs (95 atoms): 329 to 874 s each on 16 vCPUs (AMD EPYC, Intel Xeon).", "HSE06 single points in our DFT code, with a search for lower electronic states (95 atoms): 251 s on one H100."]}